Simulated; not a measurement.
{"formula": "CrPt3", "space_group": "Pm-3m", "property": "relaxed structure and ground state", "method": {"name": "revPBE+D3", "program": "dft", "in_general": "The crystal is relaxed with density functional theory in a plane-wave PAW code, using revPBE+D3, with spin. That is revPBE, a GGA functional, with the D3(BJ) correction for dispersion forces. DFT starts from a learned potential's guess (PET-MAD or PET-OMat) where that lies near the starting structure, and from the starting structure too where the guess goes far. A few collinear magnetic orders are tried wherever a moment survives, and the relaxation keeps the starting symmetry unless such an order lowers it. All this is at 0 K, for perfectly ordered crystals, without zero-point energy, spin–orbit coupling or a Hubbard U."}, "structure": {"cell": {"a": 3.853}, "sites": [["Cr", "1a", 0, 0, 0], ["Pt", "3c", 0, 0.5, 0.5]], "relaxed_in": "revPBE+D3", "starting_structure": "a measured one from the Crystallography Open Database", "before_relaxation": {"space_group": "Pm-3m", "cell": {"a": 3.873}, "sites": [["Cr", "1a", 0, 0, 0], ["Pt", "3c", 0, 0.5, 0.5]]}}, "values": {"volume_Å3_per_atom": 14.3, "density_g_per_cm3": 18.5, "formation_energy_eV_per_atom": -0.238, "band_gap_eV": 0.0, "magnetic_order": "ferromagnetic", "net_spin_moment_μB_per_formula_unit": 2.67, "largest_atomic_spin_moment_μB": 2.67}, "measured": ["Measured at an unlisted temperature: a = 3.873 Å (Bronger and Klemm, Zeitschrift für anorganische und allgemeine Chemie 319, 58, 1962; COD 1524103). The relaxed volume is 1.5% smaller."], "notes_on_the_results": {"notes": ["Relaxed CrPt₃: space group Pm-3m, 4 atoms in the primitive cell, 14.30 Å³ per atom, 18.50 g/cm³", "Neighbours: Cr has 12 Pt at 2.72 Å [cuboctahedron]. Pt has 4 Cr at 2.72 Å and 8 Pt at 2.72 Å [cuboctahedron]. The shortest Cr–Cr distance is 3.85 Å.", "Formation energy: −0.238 eV per atom, from antiferromagnetic bcc Cr (space group Im-3m) and fcc Pt (space group Fm-3m).", "Magnetism: ferromagnetic, with a net moment of 2.67 μB per formula unit (μ₀M = 0.543 T). The moments within atomic spheres, whose radii are about 0.4 of each atom's shortest bond and so grow with it, are Cr 2.67, Pt −0.04 μB.", "This is the lowest state found from six collinear starts. On the structure relaxed from parallel spins, rougher runs with fewer k-points give the states these energies in meV per Cr, by the share of Cr–Cr pairs that are opposed: parallel, 0; 1/6 at 3.85 Å, +39; all at 3.85 Å, +42; 1/3 at 3.85 Å, +152. With each relaxed and with the full k-points, the best other state of short period lies 67 meV per Cr higher. An order that turns over less often, as with two layers up and two down, or unevenly, as with one spin in four, lies closer to parallel spins, at +36 meV per Cr with the full k-points, but isn't counted as the best other state. The list leaves out further states, from +169 up.", "Band gap (revPBE+D3): none, so it is a metal. The density of states at the Fermi level, averaged over about 0.1 eV, is 1.25 per eV per atom. Its spin polarisation is 57%, in favour of the majority spin."]}, "run_times": {"this_calculation": ["revPBE+D3 single point, 11 runs: from 4 s (4 atoms, 128 k-points, spin-polarised) to 29 s (8 atoms, 432 k-points, spin-polarised, light settings) on 4 vCPUs (Intel Xeon), summing to 2.2 min.", "revPBE+D3 single point (16 atoms, 864 k-points, spin-polarised): 46 s on 16 vCPUs (Intel Xeon).", "revPBE+D3 relaxation, 3 runs (spin-polarised): from 9 s (4 atoms, 686 k-points, 5 steps) to 17 s (4 atoms, 3,456 k-points, 4 steps) on 4 vCPUs (Intel Xeon), summing to 37 s.", "revPBE+D3 relaxation (16 atoms, 196 k-points, spin-polarised, 5 steps): 16 s on 16 vCPUs (Intel Xeon).", "revPBE+D3 relaxation (8 atoms, 7×7×7 k-mesh, spin-polarised, 4 steps): 19 s on 16 vCPUs (Intel Xeon).", "revPBE+D3 single point, 2 runs (8 atoms, 9×9×9 k-mesh, spin-polarised): 9 to 10 s each on 16 vCPUs (Intel Xeon).", "revPBE+D3 single point with band energies (4 atoms, 3,456 k-points, bands at 140 k-points, spin-polarised): 12 s on 4 vCPUs (Intel Xeon).", "s-dftd3, D3 dispersion energies at several volumes (4 atoms): 1 s on 4 vCPUs (Intel Xeon).", "Together these used 39 vCPU-minutes."]}}